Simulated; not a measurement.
{"series": "Core levels of the products of the adsorption of the compounds MH4 on bare Co(0001)", "what_changes": "the central atom M", "about": "These values are gathered from the members' own records, and the series may have further members that aren't given here. A pair of members is compared in the methods that have both. The methods disagree on it if two put it in opposite orders, each by more than any stated margin, and it's otherwise too close to tell if one is within that margin. Signs are counted likewise. A percentage is null where the mean size is within the margin. Agreement between methods doesn't show that they're right.", "quantities": [{"quantity": "shift of the named atom's line from the free molecule's, in eV", "methods_and_checks": ["Plane-wave PAW DFT in VASP 6.6.1, as the difference of total energies with and without a core hole, corrected on a surface for the hole's periodic images. Each functional takes the same structure, which r²SCAN+rVV10 in our DFT code relaxed, mostly from a learned potential's proposal. Each element's binding energies are tied to one measured line, so the functionals' agreement on their size shows little, and it's their changes between members that test them. The runs have a frozen core, and on our test molecules r²SCAN's 2p shifts of Al, Si, P and S were on average 6 to 7% larger than all-electron PySCF's, by up to 0.6 eV, and some metals' were off by as large a share or more. A small shift whose initial- and final-state parts nearly cancel can be off by a larger one. A member with unlike atoms of an element gives the sort that its note names. Unless the quantity names an element, that atom can be of another element from one member to the next, as the one that binds comes first. Outside metals each face has its own zero, its vacuum level, so a change of binding energy between faces includes that of their potentials, and spectra wouldn't show it as it stands. Members can differ in their site and coverage, and their own records have the known errors."], "members": [{"member": "SiH4", "note": "2p3/2 of Si in SiH3, bonded to 3 H, and to 3 Co of the surface; counted from free SiH4's Si bonded to 4 H; its sort is unchecked against measurements", "r²SCAN": -2.43, "RPBE": -2.59, "PBEsol": -2.24}, {"member": "GeH4", "note": "3d5/2 of Ge in GeH, bonded to H, and to 3 Co of the surface; counted from free GeH4's Ge bonded to 4 H; its sort is unchecked against measurements", "r²SCAN": -2.95, "RPBE": -3.04, "PBEsol": -2.72}], "agreement": {"margin": 0.1, "all methods": {"on_each_member's_sign": {"agree": 2, "disagree": 0}, "on_each_pair's_order": {"agree": 1, "disagree": 0}}, "RPBE against r²SCAN": {"on_each_member's_sign": {"agree": 2, "disagree": 0}, "on_each_pair's_order": {"agree": 1, "disagree": 0}, "mean_difference": -0.125, "mean_absolute_difference_as_percent_of_the_mean_size": 4.6, "mean_absolute_difference_in_changes_between_members_as_percent_of_their_mean_size": 13.5}, "PBEsol against r²SCAN": {"on_each_member's_sign": {"agree": 2, "disagree": 0}, "on_each_pair's_order": {"agree": 1, "disagree": 0}, "mean_difference": 0.21, "mean_absolute_difference_as_percent_of_the_mean_size": 7.8, "mean_absolute_difference_in_changes_between_members_as_percent_of_their_mean_size": 7.7}}}, {"quantity": "shift from the substrate's own line, of a surface atom that the species has changed, in eV", "methods_and_checks": ["Plane-wave PAW DFT in VASP 6.6.1, as the difference of total energies with and without a core hole, corrected on a surface for the hole's periodic images. Each functional takes the same structure, which r²SCAN+rVV10 in our DFT code relaxed, mostly from a learned potential's proposal. Each element's binding energies are tied to one measured line, so the functionals' agreement on their size shows little, and it's their changes between members that test them. The runs have a frozen core, and on our test molecules r²SCAN's 2p shifts of Al, Si, P and S were on average 6 to 7% larger than all-electron PySCF's, by up to 0.6 eV, and some metals' were off by as large a share or more. A small shift whose initial- and final-state parts nearly cancel can be off by a larger one. A member with unlike atoms of an element gives the sort that its note names. Unless the quantity names an element, that atom can be of another element from one member to the next, as the one that binds comes first. Outside metals each face has its own zero, its vacuum level, so a change of binding energy between faces includes that of their potentials, and spectra wouldn't show it as it stands. Members can differ in their site and coverage, and their own records have the known errors."], "members": [{"member": "SiH4", "note": "2p3/2 of surface Co bonded to H and 9 Co, and to Si of the species; its own record has a doubt; its sort is unchecked against measurements", "r²SCAN": 0.04, "RPBE": 0.02, "PBEsol": 0.0}, {"member": "GeH4", "note": "2p3/2 of surface Co bonded to H and 9 Co, and to Ge of the species; its own record has a doubt; its sort is unchecked against measurements", "r²SCAN": -0.04, "RPBE": -0.1, "PBEsol": -0.12}], "agreement": {"margin": 0.1, "all methods": {"on_each_member's_sign": {"agree": 0, "disagree": 0, "too_close_to_tell": 2}, "on_each_pair's_order": {"agree": 0, "disagree": 0, "too_close_to_tell": 1}}, "RPBE against r²SCAN": {"on_each_member's_sign": {"agree": 0, "disagree": 0, "too_close_to_tell": 2}, "on_each_pair's_order": {"agree": 0, "disagree": 0, "too_close_to_tell": 1}, "mean_difference": -0.04, "mean_absolute_difference_as_percent_of_the_mean_size": null, "mean_absolute_difference_in_changes_between_members_as_percent_of_their_mean_size": null}, "PBEsol against r²SCAN": {"on_each_member's_sign": {"agree": 0, "disagree": 0, "too_close_to_tell": 2}, "on_each_pair's_order": {"agree": 0, "disagree": 0, "too_close_to_tell": 1}, "mean_difference": -0.06, "mean_absolute_difference_as_percent_of_the_mean_size": null, "mean_absolute_difference_in_changes_between_members_as_percent_of_their_mean_size": null}}}]}